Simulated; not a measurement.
{"formula": "Sc2HfN2", "space_group": "R-3m", "property": "relaxed structure and formation energy", "method": {"name": "r²SCAN", "program": "dft", "known_error": "On compounds other than oxides and halides in our tests, it missed measured formation enthalpies by 0.06 eV per atom and volumes by 1.6% on average. Its competing phases and elements may have used any of our builds. Put on one zero, their energies agreed within 0.13 meV per atom in nine of ten, but about one magnetic run in fifty ended in another state."}, "notes": ["A learned potential took the relaxation's first steps, and DFT finished it. No distortion of lower symmetry was looked for, except any that an order of spins or orbitals brings, so the crystal may be unstable against one.", "The values with spin–orbit coupling rest on a further run, with no atom moved and the spins started along c. All the others leave it out.", "The hull is built from a list of measured and predicted phases of these elements, in the same method. Most of those were relaxed by a learned potential and then loosely by DFT, which in a few left the potential's cell as it was.", "In our tests the cohesive energies of 22 transition metals missed by 0.4 eV per atom on average, and a compound carries its elements' errors in proportion.", "The states at the Fermi level are averaged over about 0.1 eV.", "The formation energy is relative to hcp Sc (ferromagnetic in r²SCAN, unlike the real metal; the moments lower that metal by about 40 meV per Sc atom), hcp Hf and N₂ molecules.", "Our list of phases has no other structure of this formula, so none was compared."], "caution": "Some of these results are doubtful; see the notes after them.", "structure": {"cell": {"a": 3.211, "c": 23.782}, "sites": [["Sc", "6c", 0, 0, 0.2274], ["Hf", "3a", 0, 0, 0], ["N", "6c", 0, 0, 0.3877]], "relaxed_in": "r²SCAN", "before_relaxation": {"source": "a calculated one from the Alexandria database", "space_group": "R-3m", "cell": {"a": 3.225, "c": 23.792}, "sites": [["Sc", "6c", 0, 0, 0.2273], ["Hf", "3a", 0, 0, 0], ["N", "6c", 0, 0, 0.388]]}}, "values": {"formation_energy_eV_per_atom": -1.679, "energy_above_hull_meV_per_atom": 81, "cohesive_energy_eV_per_atom": 6.48, "band_gap_eV": 0.0, "states_at_fermi_level_per_eV_per_atom": 0.37, "unenhanced_sommerfeld_coefficient_mJ_per_K2_per_mol_of_atoms": 0.87, "density_g_per_cm3": 6.95, "volume_Å3_per_atom": 14.16, "magnetic_order": "antiferromagnetic", "kind_of_order_is_decided_in_this_method": true, "net_moment_μB_per_formula_unit": 0.0, "formation_energy_with_spin_orbit_eV_per_atom": -1.676, "band_gap_with_spin_orbit_eV": 0.0, "states_at_fermi_level_with_spin_orbit_per_eV_per_atom": 0.37, "dimensions_of_bonding": 3, "is_polar": false, "nearest_neighbours_Å": {"Sc–N": 2.22, "Hf–N": 2.26}, "neighbours": {"Sc": "3 N at 2.22 Å, 3 Hf at 3.13 Å and 9 Sc (6 at 3.21 and 3 at 3.43 Å)", "Hf": "6 N at 2.26 Å, 6 Sc at 3.13 Å and 6 Hf at 3.21 Å [HfN₆ octahedron]", "N": "3 Sc at 2.22 Å and 3 Hf at 2.26 Å"}, "lowest_mixture_of_other_formulas": [{"formula": "Sc5HfN6", "space_group": "C2/m", "share_of_atoms": 0.494, "formation_energy_eV_per_atom": -2.196, "structure_is_from": "Alexandria"}, {"formula": "Sc6N5", "space_group": "C2/m", "share_of_atoms": 0.337, "formation_energy_eV_per_atom": -2.002, "structure_is_from": "Alexandria"}, {"formula": "ScHf15", "space_group": "P-6m2", "share_of_atoms": 0.169, "formation_energy_eV_per_atom": -0.004, "structure_is_by_analogy": true}], "energy_above_that_mixture_meV_per_atom": 81}, "notes_on_the_results": {"notes": ["Through its 3 N, Sc shares edges with 3 Hf, and corners with 6 Sc (Sc–N–Sc 92°) and 3 Hf. Through its 6 N, Hf shares edges with 6 Sc and 6 Hf, and corners with 6 Sc.", "Only some starts reach its moments, and DFT often gives such a metal moments that the real one lacks, so this one's may not be real."]}, "run_times": {"relaxation_and_ground_state": ["The learned potential PET-MAD, first guess at the structure, which DFT may not use (5 atoms): 12 s on 4 vCPUs (AMD EPYC).", "r²SCAN single point, 11 runs: from 5 s (5 atoms, 578 k-points, light settings) to 32 s (5 atoms, 1,350 k-points, spin-polarised) on 4 vCPUs (AMD EPYC), summing to 2.1 min.", "r²SCAN single point, 2 runs (10 atoms, 392 k-points, spin-polarised, light settings): 22 s each on 16 vCPUs (AMD EPYC).", "r²SCAN relaxation, 2 runs (5 atoms, 675 k-points, spin-polarised): 9 s (5 steps) and 10 s (6 steps) on 16 vCPUs (AMD EPYC).", "r²SCAN relaxation (5 atoms, 675 k-points, 5 steps): 7 s on 4 vCPUs (AMD EPYC).", "r²SCAN single point with band energies (5 atoms, 1,350 k-points, bands at 319 k-points, spin-polarised): 22 s on 16 vCPUs (AMD EPYC).", "r²SCAN single point with density of states (5 atoms, 432 k-points, 3,456-point k-mesh for the density of states, spin-polarised): 11 s on 16 vCPUs (AMD EPYC).", "r²SCAN+SOC single point with density of states (5 atoms, 432 k-points, 3,456-point k-mesh for the density of states): 55 s on 16 vCPUs (AMD EPYC).", "Together these used 50 vCPU-minutes."]}}